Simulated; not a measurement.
{"formula": "Sb6O13", "space_group": "Imm2", "property": "spin–orbit splittings at the band edges", "method": {"name": "r²SCAN with spin–orbit coupling", "program": "dft", "known_error": "In our tests on 11 semiconductors with no atom heavier than tellurium, r²SCAN's split-off energies were typically 5% under the measured ones (in Carrier and Wei, arXiv:cond-mat/0403409), while its gaps are usually too narrow, and its spin splittings have had only one test against measurement (Sakano et al., arXiv:1205.3005)."}, "notes": ["The bands, and so the gap, were made self-consistent with spin–orbit coupling, with no atom moved.", "Coordinates of k are in the reciprocal axes of the conventional cell.", "The remaining notes are on the crystal's structure and ground state.", "The gap in r²SCAN is typically 20 to 30% too narrow, by our tests."], "structure": {"cell": {"a": 7.235, "b": 7.259, "c": 10.422}, "sites": [["Sb", "4c", 0.2349, 0, 0], ["Sb", "4c", 0.25, 0, 0.4875], ["Sb", "4d", 0, 0.2528, 0.2416], ["O", "2a", 0, 0, 0.1686], ["O", "2a", 0, 0, 0.5546], ["O", "2a", 0, 0, 0.9115], ["O", "2b", 0, 0.5, 0.3063], ["O", "2b", 0, 0.5, 0.9224], ["O", "8e", 0.1908, 0.2884, 0.1069], ["O", "8e", 0.1959, 0.2081, 0.3678]], "relaxed_in": "r²SCAN", "starting_structure": "a calculated one from the Materials Project"}, "values": {"r²SCAN_gap_without_the_coupling_eV": 2.52, "r²SCAN_gap_with_the_coupling_eV": 2.52, "valence_top_at": "near k = (0, 0.58, 0)", "conduction_bottom_at": "Γ", "valence_spin_splitting_meV": 4, "conduction_spin_splitting_meV": 0, "conduction_spin_splitting_coefficient_α_eV_Å": "under 0.05"}, "ground_state": {"method": "r²SCAN", "program": "dft", "energy_above_hull_meV_per_atom": 55, "magnetic_order": "none"}, "notes_on_the_results": {"notes": ["Without the coupling, neither edge is a threefold level that lies clear of the other bands, so no split-off energy is given.", "Spins at the valence edge: the band's two branches lie 3.5 meV apart. The edge is a valley away from the k-points at which time reversal makes them meet, so it has no linear coefficient.", "Spins at the conduction edge: the band's two branches lie within 1 meV of each other. Near Γ they have no splitting that is linear in k, or one with a coefficient under 0.05 eV Å. The fit gives about 0.023, which is too small to be resolved here."]}, "run_times": {"this_property": ["r²SCAN+SOC single point with band energies (19 atoms, 48 k-points, with a search for the band edges over many further k-points): 56 s on 16 vCPUs (AMD EPYC)."]}}